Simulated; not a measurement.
{"formula": "MnCoRhGa", "space_group": "F-43m", "property": "altermagnetism and spin splitting", "method": {"name": "r²SCAN", "program": "dft", "known_error": "Its classing of a given order agreed with a second analysis for all 137 antiferromagnets in our tests, so it is as sure as the calculated order and structure."}, "notes": ["The remaining notes are on the crystal's structure and ground state.", "r²SCAN puts the magnetic metals Cr, Fe and Co too low in energy beside many of their compounds, so one that has been made can seem unstable, most of all where that element is among its competing phases.", "r²SCAN can give a metal moments that are too large, or that the real one lacks, and can choose the wrong order."], "caution": "The crystal's structure or ground state is in some doubt; see the notes after the results.", "structure": {"cell": {"a": 5.902}, "sites": [["Mn", "4a", 0, 0, 0], ["Co", "4c", 0.25, 0.25, 0.25], ["Rh", "4d", 0.75, 0.75, 0.75], ["Ga", "4b", 0.5, 0.5, 0.5]], "relaxed_in": "r²SCAN", "starting_structure": "a calculated one from the Materials Cloud three-dimensional crystals database, as copied in the data set Massive Atomic Diversity"}, "values": {"is_altermagnet": false, "largest_spin_moment_within_a_sphere_μB": 3.59}, "ground_state": {"method": "r²SCAN", "program": "dft", "energy_above_hull_meV_per_atom": 33, "magnetic_order": "antiferromagnetic"}, "notes_on_the_results": {"notes": ["In the calculated order, spins are opposed in 1/8 of the Co–Mn pairs at 2.56 Å. The real crystal's pattern can be another.", "It isn't an altermagnet, since a translation takes one spin's atoms to the other's, which makes the two spins' bands the same at every k-point. None of the orders that were searched is one.", "The remaining notes are on the crystal's structure and ground state.", "In its magnetic order, a distortion strains the crystal by up to 0.4% and shifts atoms by up to 0.04 Å, which is averaged out in the structure that is given."]}}